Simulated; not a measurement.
{"formula": "ScZnAl2", "space_group": "Ama2", "property": "relaxed structure and formation energy", "method": {"name": "r²SCAN", "program": "dft", "known_error": "On alloys and other crystals with few anions or none in our tests, it missed measured formation enthalpies by 0.05 eV per atom and volumes by 1.5% on average. Its competing phases and elements may have used any of our builds. Put on one zero, their energies agreed within 0.13 meV per atom in nine of ten, but about one magnetic run in fifty ended in another state."}, "notes": ["A learned potential took the relaxation's first steps, and DFT finished it. No distortion of lower symmetry was looked for, except any that an order of spins or orbitals brings, so the crystal may be unstable against one.", "The hull is built from a list of measured and predicted phases of these elements, in the same method. Most of those were relaxed by a learned potential and then loosely by DFT, which in a few left the potential's cell as it was.", "In our tests the cohesive energies of 22 transition metals missed by 0.4 eV per atom on average, and a compound carries its elements' errors in proportion.", "The states at the Fermi level are averaged over about 0.1 eV.", "A label such as Al1 counts that element's sites, in the structure's order.", "The formation energy is relative to hcp Sc (ferromagnetic in r²SCAN, unlike the real metal; the moments lower that metal by about 40 meV per Sc atom), hcp Zn and fcc Al."], "values": {"formation_energy_eV_per_atom": -0.4, "energy_above_hull_meV_per_atom": 47, "cohesive_energy_eV_per_atom": 3.57, "band_gap_eV": 0.0, "states_at_fermi_level_per_eV_per_atom": 0.35, "unenhanced_sommerfeld_coefficient_mJ_per_K2_per_mol_of_atoms": 0.81, "density_g_per_cm3": 4.06, "volume_Å3_per_atom": 16.8, "magnetic_order": "none", "dimensions_of_bonding": 3, "is_polar": true, "nearest_neighbours_Å": {"Al–Al": 2.76, "Zn–Al": 2.76, "Sc–Al": 2.88}, "neighbours": {"Sc": "8 Al at 2.88 to 2.92 Å and 4 Zn at 2.89 Å [anticuboctahedron]", "Zn": "6 Al at 2.76 to 3.03 Å, 2 Zn at 2.83 Å and 4 Sc at 2.89 Å [anticuboctahedron]", "Al1": "4 Zn (1 at 2.76, 2 at 2.81 and 1 at 3.03 Å), 4 Al (1 at 2.76, 2 at 2.82 and 1 at 3.02 Å) and 4 Sc (1 at 2.88, 1 at 2.89 and 2 at 2.92 Å) [anticuboctahedron]", "Al2": "6 Al at 2.76 to 3.02 Å, 2 Zn at 2.77 and 2.99 Å and 4 Sc (3 at 2.89 and 1 at 2.90 Å) [anticuboctahedron]"}, "lowest_mixture_of_other_formulas": [{"formula": "Sc2ZnAl5", "space_group": "Pbam", "share_of_atoms": 0.8, "formation_energy_eV_per_atom": -0.47, "structure_is_by_analogy": true}, {"formula": "ScZn3", "space_group": "Pnma", "share_of_atoms": 0.2, "formation_energy_eV_per_atom": -0.359, "structure_is_by_analogy": true}], "energy_above_that_mixture_meV_per_atom": 47}, "structure": {"cell": {"a": 4.647, "b": 10.04, "c": 5.76}, "sites": [["Sc", "4b", 0.25, 0.166, 0], ["Zn", "4b", 0.25, 0.4192, 0.2404], ["Al", "4b", 0.25, 0.1571, 0.5011], ["Al", "4b", 0.25, 0.4193, 0.759]], "relaxed_in": "r²SCAN", "before_relaxation": {"source": "a calculated one from the Open Quantum Materials Database", "space_group": "Ama2", "cell": {"a": 4.677, "b": 10.075, "c": 5.787}, "sites": [["Sc", "4b", 0.25, 0.1661, 0], ["Zn", "4b", 0.25, 0.419, 0.2412], ["Al", "4b", 0.25, 0.158, 0.5003], ["Al", "4b", 0.25, 0.4194, 0.7587]]}}, "notes_on_the_results": {"notes": ["Another structure of this formula, one from Alexandria in space group P4/mmm, lies 44 meV per atom below the crystal. That structure has a formation energy of −0.445 eV per atom and 16.8 Å³ per atom, and is listed with 4 atoms in its primitive cell. On its own mesh of k-points, that structure's gap is zero in r²SCAN.", "No lower state came from starting with parallel or opposed spins."]}, "run_times": {"relaxation_and_ground_state": ["The learned potential PET-MAD, first guess at the structure, which DFT may not use (8 atoms): 11 s on 4 vCPUs (AMD EPYC).", "r²SCAN single point, 9 runs (8 atoms): from 10 s (252 k-points, light settings) to 28 s (252 k-points, spin-polarised, light settings) on 4 vCPUs (Intel Xeon), summing to 2.8 min.", "r²SCAN single point, 4 runs (16 atoms, spin-polarised, light settings): from 6 s to 17 s (both of those: 120 k-points) on 16 vCPUs, summing to 49 s.", "r²SCAN relaxation (8 atoms, 300 k-points, 6 steps): 9 s on 16 vCPUs (Intel Xeon).", "r²SCAN single point with band energies (8 atoms, 336 k-points, bands at 266 k-points): 13 s on 16 vCPUs (Intel Xeon).", "Together these used 31 vCPU-minutes."]}}